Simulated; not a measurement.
{"formula": "LiUI6", "space_group": "C2", "property": "magnetic ground state among collinear orders", "method": {"name": "r²SCAN+rVV10", "program": "dft", "known_error": "On compounds of Ce, Yb and the actinides in our tests, it told rightly whether a magnet has a net moment or is an antiferromagnet in 29 of 41, and gave moments to 30 of 43 that have no magnetic order. Its competing phases and elements may have used any of our builds. Put on one zero, their energies agreed within 0.13 meV per atom in nine of ten, but about one magnetic run in fifty ended in another state."}, "notes": ["The moments are spins alone, and a site's is that within a sphere whose radius is about 0.4 of its atom's shortest bond.", "A label such as I1 counts that element's sites, in the structure's order.", "The values with spin–orbit coupling rest on a further run, with no atom moved and the spins started along c. All the others leave it out. A small change in an actinide's spin doesn't show that the coupling matters little.", "A partly filled 5f shell has several states in r²SCAN, and a calculation can end in one that is up to 0.1 eV per atom above the lowest, with another gap and another ranking of the magnetic orders.", "The moments on uranium are the spins alone, without the orbital moment, which opposes the spin and is usually as large or larger. The real moments on uranium, and their order, may be quite different, or they may vanish.", "r²SCAN puts the filled 5f levels of uranium too high and the empty ones too low, so the real gap may be much wider than r²SCAN's, as it was by 1.5 to 2 eV in our tests of three dioxides."], "caution": "Some of these results are doubtful; see the notes after them.", "values": {"magnetic_order": "antiferromagnetic", "kind_of_order_is_decided_in_this_method": true, "net_moment_μB_per_formula_unit": 0.0, "site_moments_μB": {"U": [1.43, -1.43], "I1": [0.06, -0.06], "I2": [0.06, -0.06], "I3": [0.06, -0.06]}, "with_spin_orbit": {"sizes_of_spin_moments_μB": {"U": 1.3}}, "without_it_on_the_same_k_points": {"sizes_of_spin_moments_μB": {"U": 1.44}}, "list_of_orders": [{"order": "the ground state's order (spins opposed in all of the U–U pairs at 7.23 Å and none at 7.31 Å)", "energy_meV_per_magnetic_atom": -3.6}, {"order": "spins opposed in all of the U–U pairs at 7.23 Å and all at 7.31 Å", "energy_meV_per_magnetic_atom": -3.4}, {"order": "spins opposed in none of the U–U pairs at 7.23 Å and half at 7.31 Å", "energy_meV_per_magnetic_atom": -3.0}, {"order": "spins opposed in none of the U–U pairs at 7.23 Å and all at 7.31 Å", "energy_meV_per_magnetic_atom": -2.9}, {"order": "parallel spins", "energy_meV_per_magnetic_atom": 0}]}, "structure": {"cell": {"a": 7.341, "b": 12.638, "c": 7.233, "beta": 109.1}, "sites": [["Li", "2a", 0, 0, 0], ["U", "2b", 0, 0.1459, 0.5], ["I", "4c", 0.2373, 0.9802, 0.7525], ["I", "4c", 0.2399, 0.3069, 0.7499], ["I", "4c", 0.2547, 0.1446, 0.2619]], "relaxed_in": "r²SCAN+rVV10", "starting_structure": "a calculated one from the Materials Project"}, "ground_state": {"method": "r²SCAN+rVV10", "program": "dft", "energy_above_hull_meV_per_atom": 7}, "notes_on_the_results": {"notes": ["By their coarse meshes of k-points, the list's energies can be several meV off.", "Started from a learned potential's guess instead, DFT relaxes the crystal into another form, with space group P-31m and 39.93 Å³ per atom, which is 8 meV per atom lower. That form is antiferromagnetic, with moments of up to 1.43 μB within atomic spheres.", "The crystal lies 7 meV per atom above another structure of this formula, one from Alexandria in space group P-31m.", "Spins are opposed in all of the U–U pairs at 7.23 Å and in none at 7.31 Å. The spins form alternating (001) layers, 6.8 Å apart. With its spins parallel, the net moment is 1.00 μB per formula unit, which counts the spin outside the spheres too.", "This is the lowest state found from seven collinear starts. The list's distances and energies, per U, are from rougher runs with fewer k-points, on the structure relaxed from parallel spins. With the full k-points, and relaxed only where that promised a gain, this state lies 3.0 meV per U below parallel spins. Relaxing this order promised next to no gain, so its structure is the one to which the parallel start relaxed. The list leaves out further states, from −2.8 up."]}}